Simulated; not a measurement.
{"formula": "C10H12CdO8", "space_group": "C2/c", "property": "band gap under pressure", "method": {"name": "r²SCAN+rVV10, from cells of slightly less and more volume with the shape and atoms relaxed, at 0 K", "program": "dft", "known_error": "In our tests of r²SCAN on nine mostly stiff crystals without moments, the gap's dE/d ln V was on average 1.0 eV from the measured one and its dE/dP 7 meV per GPa, though a soft crystal's error per GPa can be many times that."}, "notes": ["Its molecules, chains or layers are only weakly bound to one another, so the modulus, and any slope per GPa, is rough.", "The remaining notes are on the crystal's structure and ground state.", "The gap in r²SCAN+rVV10 is typically 20 to 30% too narrow, by our tests."], "caution": "Some of these results are doubtful; see the notes after them.", "structure": {"cell": {"a": 11.774, "b": 5.361, "c": 17.832, "beta": 95.59}, "sites": [["Cd", "4e", 0, 0.1881, 0.25], ["H", "8f", 0.04, 0.2074, 0.4875], ["H", "8f", 0.0537, 0.2239, 0.6671], ["H", "8f", 0.1308, 0.5233, 0.5724], ["H", "8f", 0.1769, 0.1098, 0.6958], ["H", "8f", 0.2328, 0.1322, 0.0886], ["H", "8f", 0.2528, 0.1829, 0.8287], ["C", "8f", 0.1312, 0.4751, 0.8322], ["C", "8f", 0.132, 0.227, 0.493], ["C", "8f", 0.1841, 0.4067, 0.5408], ["C", "8f", 0.1971, 0.0696, 0.4521], ["C", "8f", 0.2052, 0.2749, 0.8708], ["O", "8f", 0.0257, 0.4857, 0.8382], ["O", "8f", 0.095, 0.0713, 0.684], ["O", "8f", 0.1379, 0.1021, 0.9067], ["O", "8f", 0.1803, 0.3675, 0.2932]], "relaxed_in": "r²SCAN+rVV10", "starting_structure": "a measured one from the Crystallography Open Database"}, "values": {"gap_slope_with_pressure_meV_per_GPa": -38.8, "gap_slope_with_log_volume_eV": 0.81, "least_direct_gap_slope_with_log_volume_eV": 0.81, "hydrostatic_bulk_modulus_GPa": 20.8}, "ground_state": {"method": "r²SCAN+rVV10", "program": "dft", "energy_above_hull_meV_per_atom": 174, "band_gap_eV": 3.68, "magnetic_order": "none"}, "notes_on_the_results": {"notes": ["With 2% less and more volume (steps of 0.02 in ln V), and the shape and atoms relaxed, the pressure changes by +0.45 and −0.38 GPa, which is a bulk modulus of 20.8 GPa. Each 1% of volume changes a by 0.18%, b by 0.29% and c by 0.55%, and the angles too.", "The r²SCAN+rVV10 gap changes by −17 meV when squeezed and by +15 meV when stretched, so dE/d ln V is 0.81 eV and dE/dP is −38.8 meV per GPa.", "The gap stays direct, so the least direct gap has nearly the same slope.", "A slope of under 1 eV in the volume is within the method's error, so even its sign is unsure."]}, "run_times": {"this_property": ["r²SCAN+rVV10 relaxation in a fixed cell, 7 runs (62 atoms, 96 k-points): from 21 s (1 step) to 1.9 min (9 steps) on 16 vCPUs (AMD EPYC), summing to 7.7 min.", "r²SCAN+rVV10 single point with band energies, 3 runs (62 atoms, 15 k-points): from 13 s (bands at 31 k-points) to 21 s (bands at 36 k-points) on 16 vCPUs (AMD EPYC), summing to 47 s.", "Together these used 2.3 vCPU-hours."]}}